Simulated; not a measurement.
{"formula": "FrCuCl2", "space_group": "Cmcm", "property": "spin–orbit splittings at the band edges", "method": {"name": "r²SCAN with spin–orbit coupling", "program": "dft", "known_error": "In our tests on 11 semiconductors with no atom heavier than tellurium, r²SCAN's split-off energies were typically 5% under the measured ones (in Carrier and Wei, arXiv:cond-mat/0403409), while its gaps are usually too narrow, and its spin splittings have had only one test against measurement (Sakano et al., arXiv:1205.3005)."}, "notes": ["The bands, and so the gap, were made self-consistent with spin–orbit coupling, with no atom moved.", "The crystal has an inversion, which with time reversal keeps every level twofold, so no band's spins are split.", "The remaining notes are on the crystal's structure and ground state.", "Nearly all the compounds of Fr from which the hull is built are copies of like elements' compounds, so a missing competing phase is likelier than usual.", "r²SCAN binds monovalent Cu in halides too weakly against divalent Cu and the metal, by 0.3 to 0.5 eV for each Cu atom in our tests against measurement. So it makes the real CuCl, CuBr and CuI unstable, and halides with less Cu too stable.", "r²SCAN+rVV10 puts Cu's and Ag's filled d levels too high, so such a compound's gap is typically 1 to 2 eV too narrow, and can close."], "caution": "Some of these results are doubtful; see the notes after them.", "values": {"r²SCAN_gap_without_the_coupling_eV": 2.34, "r²SCAN_gap_with_the_coupling_eV": 2.3, "valence_top_at": "Γ", "conduction_bottom_at": "Γ", "valence_spin_splitting_meV": 0, "valence_spin_splitting_coefficient_α_eV_Å": 0, "conduction_spin_splitting_meV": 0, "conduction_spin_splitting_coefficient_α_eV_Å": 0}, "structure": {"cell": {"a": 4.141, "b": 18.122, "c": 5.77}, "sites": [["Fr", "4c", 0, 0.094, 0.25], ["Cu", "4c", 0, 0.3049, 0.25], ["Cl", "4c", 0, 0.429, 0.25], ["Cl", "4c", 0, 0.7522, 0.25]], "relaxed_in": "r²SCAN+rVV10", "starting_structure": "a guess, made by putting other elements into another crystal's structure, with its cell estimated from like compounds, by learned potentials and a fit to DFT's volumes"}, "ground_state": {"method": "r²SCAN+rVV10", "program": "dft", "energy_above_hull_meV_per_atom": 31, "magnetic_order": "none"}, "notes_on_the_results": {"notes": ["Without the coupling, the valence edge at Γ has three levels within 96 meV. With it, the second pair of levels there lies 86 meV lower than the first, and the third 170 meV lower. The closest fit to one threefold level has a split-off energy of 108 meV. That doesn't count as a value, since without the coupling another level lies only 101 meV beyond them, and may be among those pairs.", "Without the coupling, the conduction edge isn't a threefold level that lies clear of the other bands, so it gets no split-off energy."]}, "run_times": {"this_property": ["r²SCAN single point, 2 runs (8 atoms): 12 s (48 k-points) and 23 s (216 k-points) on 4 vCPUs (Intel Xeon).", "r²SCAN single point with band energies, 2 runs (8 atoms, 48 k-points): 15 s (bands at 4 k-points) and 30 s (bands at 63 k-points) on 4 vCPUs (Intel Xeon).", "r²SCAN+SOC single point with band energies (8 atoms, 48 k-points, with a search for the band edges over many further k-points): 2.7 min on 16 vCPUs (Intel Xeon).", "Together these used 49 vCPU-minutes."]}}